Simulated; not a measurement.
{"material": "amorphous SiO₂/largely crystalline HfO₂ with an oxide layer of Tc", "family": "dipole layers between amorphous silica and largely crystalline hafnia", "design": {"dopant": "Tc", "codopant": null, "share": 50}, "added_cations_1e14_per_cm2": {"Tc": 7.26}, "method": "Learned potentials made this structure. NEP89 quenched the two films, and PET-MAD relaxed them, and then, with every mass set to 25 u, melted the middle of the stack at 5000 K, held it at 3200 K for 4.5 ps, cooled it to 1400 K in 9 ps and then to 100 K, and relaxed it. r²SCAN at 500 eV (PAW, Γ point, dipole correction) then relaxed it for up to 12 steps, towards 0.12 eV/Å. Atoms tagged 0 stayed where the potentials put them, and those tagged 2 moved as one body. The undoped stacks' and crystalline oxides' values were calculated beforehand in the DFT code, with the same PAW files. A threshold shift is the vacuum step of a blank, which is the same stack with a layer of HfO₂, less this stack's. In trials with Tc alone, no chain of bonds joined the silica to the hafnia in 8 of 11 cells. The shift of such a cell is that of two separate faces with the oxide between them, and not of a bonded gate stack.", "check_against_measurements": "This method missed its check: for six elements, differences between mean shifts were 0.32 V off, where 0.25 was allowed and predicting no change gives 0.44. That supports a large change's direction, and not its size. The other quantities are unchecked. No measured shift was compared for Tc.", "limits": "There is no silicon channel, gate metal or fixed charge, and the layer was put at the interface by hand. The potentials have no explicit long-range electrostatics. PET-MAD's energies favour large dipoles more than r²SCAN's do, so it probably exaggerates differences between layers. The slab's free faces can set its gap. The melt's height is fixed by an assumed volume for each oxide, which the added thickness mostly repeats.", "note": "This is one small glass. Its step scatters from glass to glass by 0.6 to 1.2 V, depending on the layer, so only the mean of many is a prediction. A state's shares are as the DFT code divides it among the atoms, and another division would give other shares.", "zero_of_the_shifts": "The blank only adds HfO₂ to HfO₂, which should shift nothing, yet its vacuum step lies 0.26 ± 0.05 V from that of the stack with no layer, for an unknown cause. So the zero of these shifts is unsure by about that much, and those from the blank were mostly more negative than the measured ones.", "r2SCAN": {"vacuum_step_hafnia_less_silica_eV": -2.704, "slab_gap_eV": 0.386, "highest_filled_state_shares": {"O": 0.95, "Si": 0.03, "Hf": 0.0, "Tc": 0.02}, "lowest_empty_state_shares": {"O": 0.49, "Si": 0.0, "Hf": 0.03, "Tc": 0.49}, "threshold_shift_V": 1.29, "largest_force_left_eV_per_angstrom": 0.297, "dopants": {"Tc": {"effective_coordination_number": 3.82, "oxygen_bond_angstrom": 1.718, "share_of_its_oxygens_on_Si": 0.12, "share_of_its_oxygens_on_Hf": 0.3}}, "Si_O_Si_bridges": 46, "oxygens_on_one_Si": 4, "O_O_bonds": 0}, "structure_from_the_learned_potentials": {"cell_angstrom": [10.5, 10.5, 32.0], "elements": "O O O O O Si Si O Si Si Si O Si Si O O O Si O Si Si O O Si Si Si O O O O O Si O O O O O O O O Si O O O Si O O O O O O O O Si O O O Si Si O Si Si Si O Si O Si O O O O O Hf O O O Hf O Hf O O O O O O O Hf O O O Hf Hf O O O O Hf O O O O O O Hf Hf O Hf O Hf O O Hf O O Hf Hf O O Hf O Hf O Hf O Hf O Hf O O Hf O Hf O O Hf O O O O O O O Hf Hf Tc O O O O O O O O O O O O O Tc Tc O O O O O O O Tc O O O Tc Tc O O O O O Tc Tc", "tags": "101011000000111100101101001100010011001110100001010111001011010010110110211222221212112212212221212111111112222111222112211211122212121221211211111111111111111111111111111111111111", "positions_angstrom": [[9.799, 7.506, 10.317], [6.463, 9.793, 5.06], [8.234, 6.26, 11.949], [7.145, 3.904, 5.441], [6.315, 4.505, 12.0], [9.41, 0.801, 8.868], [5.062, 9.721, 5.898], [4.737, 3.018, 5.984], [2.286, 0.317, 5.978], [1.471, 7.931, 7.247], [6.609, 5.971, 8.333], [3.157, 4.156, 7.714], [1.847, 5.218, 11.726], [9.512, 6.049, 10.988], [1.307, 8.162, 8.833], [2.277, 3.988, 12.627], [5.326, 6.929, 7.959], [5.747, 4.28, 6.176], [2.575, 6.577, 12.168], [3.699, 2.698, 7.174], [0.384, 8.682, 10.052], [4.729, 2.759, 11.002], [3.79, 0.089, 5.342], [5.403, 3.236, 12.4], [8.681, 3.822, 6.009], [6.807, 9.943, 8.327], [10.128, 10.079, 9.68], [3.878, 8.333, 10.59], [4.597, 8.189, 5.788], [6.177, 4.528, 7.726], [0.676, 4.201, 8.353], [3.935, 1.921, 9.9], [8.748, 3.639, 7.629], [8.982, 10.395, 5.121], [0.261, 5.516, 11.823], [6.623, 6.075, 9.937], [1.889, 9.407, 6.689], [8.011, 6.479, 7.612], [9.743, 2.24, 9.559], [7.773, 0.644, 8.875], [2.144, 4.004, 9.001], [4.516, 2.015, 8.393], [5.117, 4.448, 18.444], [9.978, 0.842, 7.337], [9.97, 1.032, 5.721], [5.452, 10.163, 7.437], [8.366, 7.775, 5.298], [2.424, 2.539, 9.708], [2.732, 6.909, 6.994], [1.381, 8.832, 11.348], [0.962, 0.732, 5.114], [8.68, 3.81, 17.63], [6.503, 4.456, 20.918], [2.773, 8.105, 11.782], [9.45, 2.54, 5.362], [2.49, 1.681, 6.851], [5.756, 7.032, 12.384], [7.912, 9.303, 5.639], [5.208, 8.418, 13.002], [3.588, 8.61, 13.122], [9.066, 6.73, 6.353], [6.691, 5.982, 11.559], [4.341, 6.862, 6.649], [4.889, 5.607, 5.744], [4.957, 9.55, 10.581], [9.337, 5.275, 5.671], [9.715, 3.733, 8.904], [6.21, 9.207, 9.618], [0.046, 7.358, 6.683], [2.316, 5.087, 10.164], [9.174, 4.878, 9.9], [7.828, 9.237, 7.273], [9.571, 9.392, 25.4], [1.152, 6.688, 17.579], [1.582, 2.594, 22.431], [0.184, 0.642, 25.121], [6.903, 7.641, 26.491], [5.751, 2.392, 26.93], [4.312, 2.39, 25.411], [2.943, 9.383, 26.873], [9.32, 9.374, 23.219], [0.499, 5.892, 26.936], [6.809, 5.823, 23.06], [5.752, 5.895, 26.93], [3.892, 0.225, 21.218], [9.178, 6.571, 18.87], [6.904, 4.142, 26.496], [2.942, 5.886, 26.884], [4.027, 9.428, 23.326], [0.185, 4.14, 25.124], [9.568, 2.392, 25.403], [2.595, 7.648, 22.805], [2.906, 0.64, 24.925], [5.432, 4.14, 25.114], [2.943, 2.382, 26.889], [3.652, 9.494, 16.178], [9.57, 5.892, 25.399], [1.524, 9.502, 22.983], [0.5, 2.389, 26.94], [4.683, 0.007, 18.888], [9.37, 2.348, 23.222], [9.418, 4.131, 21.35], [3.531, 5.266, 15.319], [6.698, 0.316, 18.934], [10.493, 6.014, 21.516], [2.21, 1.149, 18.31], [0.063, 9.37, 21.534], [5.433, 7.638, 25.105], [4.314, 5.888, 25.41], [2.909, 7.628, 24.925], [8.19, 2.395, 26.868], [7.94, 7.65, 22.836], [6.718, 0.098, 20.913], [1.048, 5.111, 20.001], [1.652, 7.637, 26.51], [1.65, 4.137, 26.516], [8.159, 4.142, 24.911], [9.256, 7.682, 21.309], [5.342, 6.038, 21.704], [8.159, 0.646, 24.911], [6.9, 0.642, 26.494], [9.331, 5.953, 23.246], [2.719, 0.707, 22.779], [8.19, 9.392, 26.861], [2.94, 4.088, 22.822], [3.947, 2.353, 23.302], [7.879, 0.67, 22.764], [2.907, 4.129, 24.932], [0.5, 9.389, 26.937], [4.316, 9.388, 25.402], [2.843, 2.536, 15.416], [1.652, 0.638, 26.512], [4.039, 7.681, 21.428], [0.187, 7.642, 25.116], [7.898, 4.049, 22.763], [5.752, 9.392, 26.924], [8.191, 5.896, 26.863], [2.446, 9.139, 19.144], [8.161, 7.64, 24.908], [6.763, 9.427, 23.179], [4.068, 5.899, 23.308], [5.43, 0.642, 25.109], [10.418, 2.332, 21.364], [5.349, 9.298, 21.755], [8.042, 1.84, 13.772], [4.494, 3.473, 13.64], [3.939, 2.43, 19.815], [7.536, 8.901, 18.871], [1.231, 7.68, 21.29], [0.042, 2.148, 16.51], [5.355, 7.661, 17.188], [2.356, 4.196, 17.723], [6.529, 2.328, 19.318], [8.532, 0.238, 13.627], [6.252, 10.25, 16.838], [1.467, 0.542, 20.885], [4.066, 0.358, 10.283], [8.455, 0.956, 18.042], [5.236, 8.995, 16.192], [2.015, 5.614, 18.557], [1.093, 4.414, 14.856], [3.457, 6.356, 19.05], [6.874, 2.369, 22.702], [4.062, 4.476, 21.159], [7.798, 2.187, 15.417], [9.346, 0.632, 21.292], [5.813, 8.572, 14.521], [5.276, 3.502, 19.79], [6.525, 7.663, 21.301], [10.459, 2.479, 19.292], [9.237, 2.848, 13.17], [2.71, 3.988, 14.56], [9.124, 8.217, 18.481], [5.673, 9.64, 12.051], [10.294, 9.198, 19.339], [1.576, 5.682, 22.766], [6.51, 2.052, 12.805], [9.323, 8.395, 16.833], [9.512, 2.371, 17.8], [2.94, 0.196, 19.464]]}, "structure_after_r2SCAN": {"cell_angstrom": [10.5, 10.5, 32.0], "elements": "O O O O O Si Si O Si Si Si O Si Si O O O Si O Si Si O O Si Si Si O O O O O Si O O O O O O O O Si O O O Si O O O O O O O O Si O O O Si Si O Si Si Si O Si O Si O O O O O Hf O O O Hf O Hf O O O O O O O Hf O O O Hf Hf O O O O Hf O O O O O O Hf Hf O Hf O Hf O O Hf O O Hf Hf O O Hf O Hf O Hf O Hf O Hf O O Hf O Hf O O Hf O O O O O O O Hf Hf Tc O O O O O O O O O O O O O Tc Tc O O O O O O O Tc O O O Tc Tc O O O O O Tc Tc", "tags": "101011000000111100101101001100010011001110100001010111001011010010110110211222221212112212212221212111111112222111222112211211122212121221211211111111111111111111111111111111111111", "positions_angstrom": [[9.868, 7.419, 10.467], [6.463, 9.793, 5.06], [8.238, 6.046, 11.998], [7.145, 3.904, 5.441], [5.899, 4.741, 12.115], [9.407, 0.77, 8.862], [5.062, 9.721, 5.898], [4.737, 3.018, 5.984], [2.286, 0.317, 5.978], [1.471, 7.931, 7.247], [6.609, 5.971, 8.333], [3.157, 4.156, 7.714], [1.925, 5.211, 11.723], [9.554, 5.926, 11.054], [1.276, 8.135, 8.839], [2.638, 4.039, 12.539], [5.326, 6.929, 7.959], [5.747, 4.28, 6.176], [2.499, 6.636, 12.183], [3.699, 2.698, 7.174], [0.372, 8.641, 10.074], [4.867, 2.687, 10.93], [3.79, 0.089, 5.342], [5.435, 3.219, 12.343], [8.681, 3.822, 6.009], [6.807, 9.943, 8.327], [10.068, 10.009, 9.672], [3.895, 8.331, 10.612], [4.597, 8.189, 5.788], [6.177, 4.528, 7.726], [0.676, 4.201, 8.353], [3.93, 1.926, 9.886], [8.748, 3.639, 7.629], [8.982, 10.395, 5.121], [0.309, 5.313, 11.853], [6.65, 6.073, 9.948], [1.889, 9.407, 6.689], [8.011, 6.479, 7.612], [9.768, 2.206, 9.552], [7.768, 0.647, 8.874], [2.149, 4.041, 8.999], [4.516, 2.015, 8.393], [4.698, 5.08, 18.329], [9.978, 0.842, 7.337], [9.97, 1.032, 5.721], [5.452, 10.163, 7.437], [8.366, 7.775, 5.298], [2.444, 2.6, 9.746], [2.732, 6.909, 6.994], [1.4, 8.899, 11.334], [0.962, 0.732, 5.114], [8.349, 4.26, 17.144], [6.09, 5.095, 20.754], [2.767, 8.145, 11.787], [9.45, 2.54, 5.362], [2.49, 1.681, 6.851], [5.941, 7.265, 12.363], [7.912, 9.303, 5.639], [5.236, 8.578, 12.951], [3.615, 8.633, 13.12], [9.066, 6.73, 6.353], [6.672, 6.033, 11.574], [4.341, 6.862, 6.649], [4.889, 5.607, 5.744], [4.91, 9.601, 10.535], [9.337, 5.275, 5.671], [9.724, 3.7, 8.896], [6.188, 9.226, 9.623], [0.046, 7.358, 6.683], [2.332, 5.157, 10.134], [9.186, 4.826, 9.911], [7.828, 9.237, 7.273], [9.097, 10.047, 25.256], [0.708, 7.355, 17.61], [1.124, 3.251, 22.242], [-0.29, 1.297, 24.976], [6.429, 8.296, 26.346], [5.277, 3.047, 26.786], [3.838, 3.045, 25.266], [2.469, 10.038, 26.728], [8.863, 10.048, 23.083], [0.025, 6.547, 26.792], [6.349, 6.463, 22.917], [5.278, 6.55, 26.786], [3.446, 0.849, 21.066], [8.835, 7.095, 18.974], [6.43, 4.797, 26.352], [2.468, 6.541, 26.74], [3.57, 10.093, 23.186], [-0.289, 4.795, 24.979], [9.095, 3.047, 25.258], [2.131, 8.289, 22.66], [2.432, 1.295, 24.781], [4.958, 4.795, 24.97], [2.469, 3.037, 26.745], [3.474, 9.486, 16.06], [9.096, 6.547, 25.254], [1.071, 10.156, 22.845], [0.026, 3.044, 26.796], [4.253, 0.693, 18.721], [8.913, 3.006, 23.061], [8.97, 4.79, 21.197], [4.057, 5.095, 15.159], [6.312, 0.888, 18.778], [10.034, 6.666, 21.344], [1.769, 1.806, 18.21], [-0.376, 10.037, 21.404], [4.959, 8.293, 24.96], [3.84, 6.543, 25.265], [2.435, 8.283, 24.78], [7.716, 3.05, 26.724], [7.484, 8.305, 22.696], [6.262, 0.733, 20.761], [0.731, 5.677, 19.952], [1.178, 8.292, 26.365], [1.176, 4.792, 26.372], [7.685, 4.797, 24.767], [8.804, 8.373, 21.188], [4.886, 6.675, 21.561], [7.685, 1.301, 24.766], [6.426, 1.297, 26.349], [8.877, 6.609, 23.087], [2.265, 1.365, 22.619], [7.717, 10.047, 26.716], [2.465, 4.74, 22.665], [3.468, 3.006, 23.157], [7.434, 1.323, 22.612], [2.433, 4.784, 24.788], [0.027, 10.044, 26.793], [3.842, 10.043, 25.258], [2.889, 2.603, 15.548], [1.178, 1.293, 26.367], [3.59, 8.323, 21.31], [-0.287, 8.297, 24.971], [7.458, 4.699, 22.617], [5.278, 10.047, 26.779], [7.717, 6.551, 26.718], [2.028, 9.766, 18.993], [7.688, 8.295, 24.764], [6.308, 10.085, 23.052], [3.611, 6.54, 23.16], [4.956, 1.297, 24.964], [9.964, 2.998, 21.162], [4.903, 9.938, 21.634], [8.198, 1.844, 13.667], [4.59, 2.923, 13.642], [3.546, 3.064, 19.677], [7.139, 9.443, 18.891], [0.778, 8.333, 21.144], [-0.179, 2.522, 16.408], [5.385, 7.914, 17.131], [1.966, 4.892, 17.556], [6.123, 2.929, 19.122], [8.392, 0.186, 13.499], [5.908, 10.603, 16.788], [1.031, 1.187, 20.727], [3.952, 0.348, 10.214], [8.086, 1.463, 17.94], [5.11, 9.206, 16.113], [1.636, 6.248, 18.483], [1.491, 4.666, 14.67], [3.084, 7.0, 18.956], [6.422, 3.022, 22.548], [3.642, 5.085, 21.033], [7.855, 2.201, 15.307], [8.906, 1.291, 21.135], [5.814, 8.848, 14.493], [4.896, 4.105, 19.648], [6.073, 8.307, 21.185], [9.948, 3.13, 19.085], [9.63, 2.594, 13.237], [3.011, 3.936, 14.513], [8.705, 8.726, 18.487], [5.594, 9.833, 12.012], [9.887, 9.799, 19.199], [1.108, 6.345, 22.627], [6.886, 2.38, 12.553], [8.81, 8.807, 16.828], [9.144, 2.849, 17.527], [2.527, 0.815, 19.308]]}, "run_times": ["melt and quench of 2 cells with the learned potential PET-MAD, 64 runs (180 atoms): 2,883 to 8,793 s each on 4 vCPUs (AMD EPYC, Intel Xeon).", "r²SCAN relaxation, 114 runs (180 atoms): 167 to 1,161 s each on 16 vCPUs (AMD EPYC, Intel Xeon).", "HSE06 single point, 4 runs (180 atoms): 916 to 1,909 s each on 16 vCPUs (AMD EPYC, Intel Xeon).", "r²SCAN relaxation (180 atoms): 895 s on 16 vCPUs (AMD EPYC)."]}